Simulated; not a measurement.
{"formula": "CsTaSBr4", "space_group": "C2", "property": "effective masses", "method": {"name": "r²SCAN+rVV10 without spin–orbit coupling or phonons, as the bare bands' conductivity masses, averaged over each edge's carriers at 300 K", "program": "The DFT code and BoltzTraP2 26.3.1", "known_error": "In our tests against HSE06 with spin–orbit coupling, r²SCAN's mean masses were 8% off for the electrons of 12 semiconductors and 13% off for the holes of nine, which were mostly too light."}, "notes": ["A carrier's mass is the harmonic mean over directions.", "The distance to the next band is the least at one k-point, among the states within 0.1 eV of the edge.", "Spin–orbit coupling on its heavy atoms can change the masses markedly.", "Coordinates of k are in the reciprocal axes of the conventional cell.", "The remaining notes are on the crystal's structure and ground state.", "The gap of a halide in r²SCAN+rVV10 is typically 25 to 35% too narrow, by our tests."], "caution": "The crystal's structure or ground state is in some doubt; see the notes after the results.", "values": {"electron_mass_mₑ": 1.6, "electron_masses_by_direction_mₑ": {"at 7° from c": 0.77, "at 7° from the normal to the bc plane": 2.8, "along b": 4.8}, "electron_density_of_states_mass_mₑ": 1.9, "effective_density_of_conduction_states_at_300_K_per_cm3": 6.5e+19, "conduction_bottom_at": "zone-boundary point k = (1, 0, 0)", "distance_to_the_next_conduction_band_eV": 0.68, "hole_mass_mₑ": 2.7, "hole_masses_by_direction_mₑ": {"along b": 1.1, "along a": 5.6, "normal to the ab plane": 19}, "hole_density_of_states_mass_mₑ": 7.0, "effective_density_of_valence_states_at_300_K_per_cm3": 4.6e+20, "valence_top_at": "near k = (0.11, 0.58, −0.07)", "distance_to_the_next_valence_band_eV": 0.04}, "structure": {"cell": {"a": 11.948, "b": 5.401, "c": 7.434, "beta": 110.2}, "sites": [["Cs", "2a", 0, 0, 0], ["Ta", "2b", 0, 0.4136, 0.5], ["S", "2b", 0, 0.0142, 0.5], ["Br", "4c", 0.1509, 0.5077, 0.3432], ["Br", "4c", 0.1601, 0.5087, 0.8203]], "relaxed_in": "r²SCAN+rVV10", "starting_structure": "a calculated one, made by putting other elements into a structure from the Materials Project or the Crystallography Open Database and relaxing it with the learned potential PET-OMat"}, "ground_state": {"method": "r²SCAN+rVV10", "program": "dft", "energy_above_hull_meV_per_atom": 26, "magnetic_order": "none"}, "notes_on_the_results": {"notes": ["The remaining notes are on the crystal's structure and ground state.", "The crystal's strongest bonds, judged by their lengths, formed layers before its relaxation, and now form a three-dimensional network."]}, "run_times": {"this_property": ["r²SCAN+rVV10 single point with band energies, 2 runs (7 atoms, 36 k-points): 7 s (bands at 1 k-point) and 13 s (bands at 72 k-points) on 4 vCPUs (AMD EPYC).", "r²SCAN+rVV10 single point with band energies, 4 runs (7 atoms, 36 k-points): from 10 s to 13 s (both of those: bands at 320 k-points) on 16 vCPUs (AMD EPYC), summing to 47 s.", "BoltzTraP2, band interpolation and Boltzmann transport (7 atoms, 4 bands, 602 irreducible k-points): 7 s on 4 vCPUs (AMD EPYC).", "Together these used 14 vCPU-minutes."]}}